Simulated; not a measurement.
{"formula": "PuCo2Si2", "space_group": "I4/mmm", "property": "surface energy and work function", "of": {"face": "(1 0 3)", "termination": "Co, with Si at 0.36 Å beneath it as cut"}, "method": {"name": "r²SCAN on a slab", "program": "dft", "known_error": "In our r²SCAN tests on four faces of Fe and Ni, work functions were 0.25 to 1.0 eV too low, and Fe's mean surface energy matched measurement; other magnets' are untested."}, "notes": ["The slab was started in the crystal's magnetic order, and no other was tried at the face.", "Its f electrons can settle in other orbitals than the crystal's, which isn't checked directly. In our tests that moved a metal's surface energy by about 0.1 J/m², and made an oxide's far too high.", "The surface stress is rough: in our test on one face of a metal, it went from 0.8 to 1.9 N/m with the mesh and the thickness.", "The moments are sizes, for each element's outermost atoms, however deep those lie. Each is within a sphere whose radius is about 0.4 of its atom's shortest bond, so a change in that bond at the face changes the value by that alone.", "The slab is bare and stoichiometric. A learned potential (PET-OMat) chose its cut and starting positions, from which r²SCAN relaxed it. A reconstruction may have been missed, and no other thickness was tried.", "The values leave out spin–orbit coupling.", "The remaining notes are on the crystal's structure and ground state.", "A partly filled 5f shell has several states in r²SCAN, and a calculation can end in one that is up to 0.1 eV per atom above the lowest, with another gap and another ranking of the magnetic orders. In our tests, r²SCAN's volumes for metals with moments on plutonium ran from 6% too small to 10% too large.", "The ground state's moments on plutonium are the spins alone, without the orbital moments that spin–orbit coupling brings. The real moments on plutonium, and their order, may be quite different, and in many such metals they vanish.", "DFT can miss strong correlation in the 5f bands of plutonium, so the real states at the Fermi level may be quite different.", "r²SCAN can give a metal moments that are too large, or that the real one lacks, and can choose the wrong order."], "caution": "The crystal's structure or ground state is in some doubt; see the notes after the results.", "structure": {"cell": {"a": 3.834, "c": 9.977}, "sites": [["Pu", "2a", 0, 0, 0], ["Co", "4d", 0, 0.5, 0.25], ["Si", "4e", 0, 0, 0.3688]], "relaxed_in": "r²SCAN", "starting_structure": "a calculated one from the Materials Project", "slab": {"atoms": 50, "thickness_A": 12.6, "surface_cell": {"a": 3.83, "b": 15.23, "gamma": 90.0}}}, "values": {"surface_energy_J_per_m2": 1.72, "work_function_eV": 3.77, "tensile_surface_stress_averaged_over_directions_N_per_m": -0.8, "outer_atoms_move_out_from_slab_middle_A": {"Co": -0.24}, "moment_within_spheres_of_topmost_atoms_μB": {"Pu": 4.91}, "their_moment_within_spheres_in_the_crystal_μB": {"Pu": 4.7}}, "ground_state": {"method": "r²SCAN", "program": "dft", "energy_above_hull_meV_per_atom": 0, "magnetic_order": "antiferromagnetic"}, "notes_on_the_results": {"notes": ["The cut breaks 20.6 Pu–Co (3.15 Å), 13.7 Pu–Si (3.01 Å), 6.9 Co–Co (2.71 Å), 6.9 Co–Si (2.25 Å) and 3.4 Si–Si (2.62 Å) bonds per nm², for the two new faces together.", "The remaining notes are on the crystal's structure and ground state.", "Learned potentials relaxed some other structures of this formula and put them higher, and DFT didn't calculate them, so one may still be lower."]}, "run_times": {"this_property": ["The learned potential PET-OMat, first guess at the structure, which DFT may not use (10 atoms): 7 s on 4 vCPUs (Intel Xeon).", "The learned potential PET-OMat, screening and relaxations of candidate slabs, 3 runs (at most 96 atoms): from 42 s (1 face) to 2.3 min (13 faces) on 16 vCPUs (AMD EPYC), summing to 3.8 min.", "r²SCAN relaxation in a fixed cell, 3 runs (spin-polarised, cell with vacuum): from 5.7 min (20 atoms, 100 k-points, 5 steps) to 77 min (50 atoms, 30 k-points, 10 steps) on 16 vCPUs (AMD EPYC), summing to 1.9 h.", "r²SCAN relaxation in a fixed cell (30 atoms, 40 k-points, spin-polarised, cell with vacuum, 6 steps): 56 min on 32 vCPUs (AMD EPYC).", "r²SCAN single point, 4 runs (spin-polarised): from 48 s (10 atoms, 1,575 k-points) to 2.6 min (20 atoms, 225 k-points, cell with vacuum) on 16 vCPUs (AMD EPYC), summing to 8.4 min.", "r²SCAN single point, 3 runs (spin-polarised, cell with vacuum): from 38 min (30 atoms, 90 k-points) to 59 min (50 atoms, 60 k-points) on 32 vCPUs (Intel Xeon), summing to 2.5 h.", "r²SCAN relaxation in a fixed cell, with its SCF unconverged (30 atoms, 40 k-points, spin-polarised, cell with vacuum): 14 min on 16 vCPUs (AMD EPYC).", "r²SCAN single point, with its SCF unconverged, 3 runs (spin-polarised, cell with vacuum): from 27 min (30 atoms, 90 k-points) to 49 min (50 atoms, 60 k-points) on 16 vCPUs (AMD EPYC), summing to 1.7 h.", "Together these used 175 vCPU-hours.", "These runs were for 4 cuts of its faces together."]}}